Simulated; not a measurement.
{"material": "amorphous Ge₂₃Si₁₀S₆₇", "family": "selector and phase-change alloys", "design": {"base": "S", "second": "Ge", "second_percent": 23, "third": "Si", "third_percent": 10, "fourth": null, "fourth_percent": 0}, "nominal_atomic_percent": {"Ge": 23.0, "S": 67.0, "Si": 10.0}, "method": "One cell of this glass, which learned potentials quenched from the melt and DFT then relaxed. One cell's values scatter about the glass's. The melts were cooled under a load, which was chosen to bring six trial glasses near their measured densities. So fast a quench leaves more disorder than a real glass has, and the composition may really crystallise or unmix. VASP then calculated the cells in r²SCAN+rVV10 at one k-point, without spin. A cell counts as relaxed if no force is over 0.15 eV/Å. A learned potential proposes how the ions follow a strain or a field, and directions in which it slides are pinned. That can leave one cell's modulus a fifth too high. The moduli are Voigt's averages, an upper bound. Neighbours are counted within 0.4 Å of the sum of their covalent radii but not across four-membered rings, and their means are over the atoms. The mean bond length averages each kind of bond's median. The formation energy is from the elements' crystals and molecules, whose runs had their own cutoff and k-meshes, with no correction. The electrons' responses are plain r²SCAN's. The spectrum is of independent electrons on a finer mesh, with the empty bands raised by HSE06's shift. Tauc's line is fitted where α is 100,000 to 400,000 per cm. The index is at 1550 nm, from that spectrum alone. The index leaves out the defects' absorption, below the Tauc gap or under 0.25 eV in r²SCAN. A nearly gapless cell's index can be a fifth from the others'.", "check_against_measurements": {"summary": "Against measurements on chalcogenide films and glasses, this method's mean error, and its root-mean-square error in a change, were: density 3% low and 4% (32 cases, and 1 with no value); Young's modulus 14% low and 20% (32 cases); index 7% high and 11% (18 cases); dielectric constant κ 4% high and 24% (8 cases, and 2 with no value); Tauc gap 22% low and 29% (27 cases). Over amorphous materials of all sorts, they were 1% high and 2% for 50 bond lengths, and 1% high and 13% for 53 coordination numbers. Between like materials the Tauc gap did no better than predicting no change. There were too few cases to judge dielectric constant κ. No formation energy or thermal conductivity was compared.", "properties": {"density": {"bar": "met", "least_change_taken_as_resolved": "10%"}, "Young's modulus": {"bar": "missed, with an error in a change of 20%, against a bar of 13% and 44% for predicting no change", "least_change_taken_as_resolved": "22%"}, "refractive index": {"bar": "missed, with an error in a change of 11%, against a bar of 3.5% and 22% for predicting no change", "least_change_taken_as_resolved": "13%"}, "mean bond length": {"bar": "missed, with an error in a change of 2.7% among films, against a bar of 2% and 22% for predicting no change", "least_change_taken_as_resolved": "4%"}, "mean coordination number": {"bar": "missed, with an error in a change of 13% (15% among films), against a bar of 10% and 69% for predicting no change", "least_change_taken_as_resolved": "17%"}}, "failed": {"Tauc gap, between like materials": "an error in a change of 29%, against a bar of 9% and 24% for predicting no change"}}, "atoms_in_the_cell": {"Ge": 23, "S": 67, "Si": 10}, "density_g_per_cm3": 2.368, "youngs_modulus_gpa": 11.99, "mean_coordination": 2.66, "mean_bond_length_angstrom": 2.202, "formation_energy_ev_per_atom": -0.386, "bulk_modulus_gpa": 11.901, "shear_modulus_gpa": 4.5, "failures": [], "structure_from_the_learned_potential": {"cubic_cell_side_angstrom": 14.095, "positions_angstrom": {"Ge": [[10.092, 9.486, 8.884], [13.056, 9.368, 8.134], [6.726, 8.294, 0.599], [12.972, 3.483, 12.961], [8.193, 0.191, 9.875], [7.048, 2.38, 4.785], [5.503, 4.653, 7.023], [3.69, 11.578, 3.786], [1.715, 8.688, 7.823], [2.316, 13.586, 11.277], [7.544, 8.446, 9.517], [7.491, 1.318, 1.639], [11.672, 6.246, 0.404], [6.745, 6.688, 12.284], [8.122, 0.062, 12.69], [3.47, 2.86, 8.092], [11.733, 10.297, 3.415], [11.925, 6.679, 3.841], [4.231, 2.815, 0.679], [5.238, 13.198, 11.178], [0.606, 6.511, 12.917], [12.408, 2.673, 7.999], [13.754, 0.689, 13.562]], "S": [[2.906, 3.334, 13.035], [5.188, 7.944, 2.168], [13.42, 5.091, 4.205], [11.163, 3.001, 6.023], [0.08, 4.813, 11.61], [9.943, 9.876, 4.722], [4.033, 11.248, 1.61], [13.928, 1.166, 6.939], [3.561, 11.725, 11.097], [11.005, 4.42, 13.393], [6.42, 13.06, 9.288], [0.576, 11.879, 3.385], [10.734, 10.994, 1.566], [10.897, 6.534, 5.788], [0.17, 8.373, 11.753], [7.514, 1.74, 11.317], [5.491, 9.247, 9.443], [14.008, 2.586, 0.628], [7.486, 10.189, 1.479], [5.569, 10.602, 4.488], [10.442, 6.204, 2.26], [9.196, 0.512, 0.462], [5.32, 5.045, 12.048], [9.565, 13.225, 11.272], [4.002, 0.95, 11.253], [6.77, 0.478, 5.936], [7.921, 6.456, 10.415], [10.291, 13.469, 5.267], [2.746, 7.041, 13.139], [13.954, 10.138, 0.591], [11.798, 8.27, 9.565], [14.028, 8.105, 6.611], [12.976, 11.926, 4.458], [7.406, 4.244, 5.91], [1.696, 2.945, 9.406], [12.527, 13.591, 0.909], [7.94, 6.521, 0.091], [4.223, 4.918, 1.465], [1.82, 10.515, 4.398], [13.395, 4.806, 7.719], [5.442, 3.479, 8.912], [11.118, 8.078, 13.351], [9.412, 0.932, 8.18], [2.731, 7.077, 9.002], [3.503, 13.644, 4.535], [6.392, 12.789, 13.032], [5.045, 2.575, 3.856], [5.878, 8.702, 12.672], [3.261, 0.711, 7.573], [8.193, 11.783, 7.092], [3.493, 9.319, 6.71], [8.682, 8.381, 7.59], [3.201, 1.094, 1.582], [3.431, 4.264, 6.344], [8.635, 2.387, 3.24], [6.365, 13.689, 2.469], [6.393, 2.517, 0.133], [13.862, 6.233, 0.86], [11.378, 11.082, 7.781], [0.686, 13.663, 9.774], [11.961, 11.099, 12.355], [1.327, 13.351, 13.26], [0.745, 10.357, 8.964], [5.912, 6.85, 7.052], [13.06, 8.53, 3.324], [8.759, 10.036, 10.539], [12.683, 1.592, 11.809]], "Si": [[3.751, 5.222, 13.498], [5.587, 10.018, 2.445], [9.988, 11.51, 6.022], [4.621, 0.635, 3.102], [12.221, 4.811, 6.001], [4.447, 7.972, 8.086], [12.866, 9.275, 13.047], [8.631, 13.849, 6.602], [1.314, 1.07, 8.404], [12.394, 11.568, 0.315]]}}, "structure_relaxed_by_dft": {"cubic_cell_side_angstrom": 14.219, "positions_angstrom": {"Ge": [[10.159, 9.595, 8.997], [13.159, 9.529, 8.244], [6.817, 8.379, 0.562], [13.129, 3.497, 13.187], [8.24, 0.138, 9.971], [7.066, 2.374, 4.842], [5.549, 4.696, 7.096], [3.69, 11.646, 3.759], [1.719, 8.82, 7.917], [2.341, 13.747, 11.347], [7.588, 8.528, 9.601], [7.497, 1.296, 1.66], [11.822, 6.363, 0.434], [6.795, 6.743, 12.37], [8.137, 0.016, 12.808], [3.53, 2.87, 8.182], [11.894, 10.404, 3.51], [12.055, 6.812, 3.879], [4.255, 2.821, 0.656], [5.268, 13.29, 11.261], [0.621, 6.569, 13.037], [12.535, 2.776, 8.141], [13.902, 0.668, 13.701]], "S": [[2.93, 3.344, 13.129], [5.273, 8.008, 2.126], [13.474, 5.149, 4.139], [11.254, 3.096, 6.14], [0.072, 4.826, 11.789], [10.059, 9.977, 4.781], [4.066, 11.317, 1.586], [14.069, 1.233, 6.993], [3.559, 11.854, 11.162], [11.172, 4.437, 13.701], [6.469, 13.122, 9.379], [0.554, 11.871, 3.32], [10.901, 11.053, 1.625], [11.053, 6.631, 5.832], [0.219, 8.434, 11.841], [7.522, 1.686, 11.419], [5.534, 9.336, 9.508], [14.19, 2.546, 0.69], [7.531, 10.295, 1.456], [5.567, 10.655, 4.464], [10.546, 6.518, 2.265], [9.199, 0.471, 0.475], [5.373, 5.078, 12.151], [9.62, 13.323, 11.401], [4.075, 0.952, 11.338], [6.835, 0.455, 5.992], [7.96, 6.525, 10.482], [10.348, 13.577, 5.329], [2.785, 7.048, 13.217], [14.094, 10.165, 0.562], [11.904, 8.445, 9.706], [14.12, 8.225, 6.747], [13.125, 12.062, 4.484], [7.414, 4.291, 5.902], [1.75, 2.992, 9.478], [12.668, 13.642, 0.9], [8.027, 6.592, 0.035], [4.241, 4.928, 1.44], [1.818, 10.548, 4.334], [13.6, 4.869, 7.672], [5.536, 3.481, 8.965], [11.274, 8.119, 13.383], [9.487, 0.857, 8.278], [2.744, 7.183, 9.066], [3.48, 13.714, 4.509], [6.402, 12.86, 13.134], [5.036, 2.542, 3.932], [5.938, 8.767, 12.753], [3.289, 0.733, 7.647], [8.25, 11.862, 7.131], [3.517, 9.443, 6.803], [8.767, 8.465, 7.69], [3.213, 1.124, 1.605], [3.477, 4.302, 6.441], [8.64, 2.362, 3.272], [6.353, 13.798, 2.485], [6.429, 2.513, 0.138], [14.019, 6.371, 0.88], [11.433, 11.195, 7.872], [0.699, 13.882, 9.868], [12.097, 11.169, 12.488], [1.372, 13.484, 13.351], [0.748, 10.496, 9.07], [5.949, 6.911, 7.157], [13.258, 8.66, 3.458], [8.794, 10.125, 10.644], [12.808, 1.627, 11.994]], "Si": [[3.787, 5.229, 13.592], [5.626, 10.089, 2.415], [10.056, 11.615, 6.073], [4.62, 0.625, 3.121], [12.359, 4.867, 6.009], [4.468, 8.064, 8.153], [13.017, 9.333, 13.127], [8.692, 13.936, 6.676], [1.319, 1.135, 8.437], [12.54, 11.605, 0.332]]}}, "run_times": ["melt and quench on a learned NEP in LAMMPS, and an anneal on PET-MAD-S 1.6, 6 runs (100 atoms): 1,232 to 1,411 s each on 4 vCPUs (AMD EPYC).", "r²SCAN+rVV10 relaxation in VASP, 6 runs (100 atoms): 283 to 2,435 s each on 16 vCPUs (AMD EPYC).", "r²SCAN response to a field in VASP, 4 runs (100 atoms): 799 to 3,247 s each on 16 vCPUs (AMD EPYC, Intel Xeon).", "r²SCAN+rVV10 force constants in VASP, 4 runs (100 atoms): 664 to 1,043 s each on 16 vCPUs (AMD EPYC).", "r²SCAN+rVV10 elastic constants in VASP, 6 runs (100 atoms): 967 to 2,715 s each on 16 vCPUs (AMD EPYC, Intel Xeon).", "HSE06 levels in VASP, 4 runs (100 atoms): 170 to 232 s each on 16 vCPUs (AMD EPYC).", "r²SCAN optical spectrum in VASP, 4 runs (100 atoms): 602 to 845 s each on 16 vCPUs (AMD EPYC)."]}